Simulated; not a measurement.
{"film": "borophosphosilicate glass with three B and two P to 14 Si", "guest": "Li", "charge": "+1", "method": "Plane-wave PAW DFT in our DFT code, at Γ, in fixed periodic cells with one added atom of the guest. Many starts were proposed by a learned potential, and r²SCAN found every structure here, with a cutoff of 330 eV, coarse grids and a held total spin. Energies are single points at those structures, with a free spin and the program's search for lower electronic states, in r²SCAN, r²SCAN+rVV10 and PBEsol at 570 eV, and in HSE06 and DD-PBE0 at 510 eV. (The cutoffs are smooth, and the program's warnings quote their upper ends, 10% higher.) Another method may prefer another site, spin or path than r²SCAN's. DD-PBE0 is PBE0 with 1/ε∞ of exact exchange, here 0.46. A full shell with a wide gap was tested for a magnetic state only in r²SCAN. There is no spin–orbit coupling, and no thermal or zero-point term. A cell's highest filled and lowest empty Kohn–Sham levels are given where they lie at the guest, shifted for its images, which can put them outside the gap.", "cells": "The film is modelled by 5 periodic cells, with no surface, which were chosen from 12 for a low energy and a wide gap. Each was built from chosen groups, with no dangling bond, by Wooten, Winer and Weaire's bond switching on our own rough springs, at a chosen 2.18 g/cm³, so its chemistry is assumed, and a deposited film has more defects. The learned potential PET-MAD-S 1.6 then relaxed each, with or without a brief anneal, and kept whichever of 40 or more local disturbances lowered it, and r²SCAN+rVV10 relaxed it to zero stress. This record uses 2 of them.", "check_against_measurements": "This film and charge haven't been checked. In the method's main check, which it missed, singly charged ions' barriers in SiO₂ and As₂Se₃ were about a quarter too low. Six looser comparisons were from 56% too low to 31% too high, and four disputed or doubtful measurements were missed by factors of 2 to 9.", "known_errors": "Cells' barriers scatter by a median 21% of their mean. A missed chain leaves a barrier too high, and a missed site too low. Searched twice as hard from another seed, 11 barriers under 2.8 eV moved by a mean of 7% (37% at worst). Higher ones are usually too high: 11 moved by a mean of 12% (39% at worst), mostly downwards. The RPA, at r²SCAN's structures, differed from 113 full shells' barriers by a mean of 4%, and VASP's r²SCAN from 14 barriers by 1%. In cells four times as large, 9 barriers at charge +1 moved by a mean of 1.4%, and 3 other saddles weren't found again. Real films have rarer and deeper traps, and other defects, than a few small cells do.", "film_alone": {"atoms_in_a_cell": {"Si": 28, "B": 6, "P": 4, "O": 75}, "density_g_per_cm3": 2.26, "r²SCAN_permittivity_at_Γ_as_a_median_of_three_cells": {"static": 3.95, "optical": 2.19}, "gap_at_Γ_eV": {"r²SCAN": 5.89, "r²SCAN+rVV10": 5.76, "PBEsol": 5.25, "HSE06": 7.01, "DD-PBE0": 9.91}}, "definitions": "A cell's barrier is the highest top on the lowest chain of hops found that takes the guest from its lowest site to a site at least 10 Å away, and counts from the lowest site. The search, in r²SCAN, pulled the guest from the low sites in many directions, ran elastic bands between some of them, converged the saddles that mattered, and relaxed to both sides of each. The other methods were run only at the first site and r²SCAN's one or two highest tops, so they can miss their own highest. It's that atom's own barrier, with no field and no other defect. The charge is the whole cell's, and the barrier has no correction for its images. The film's strain energy is that of its atoms as they stand, with the guest taken away, over the untouched film. Its lasting change compares the last site with the first, each emptied and relaxed. Two of the film's atoms count as bonded up to 0.33 Å over their covalent radii's sum, unless both are Si, Ge, B or P and they share two or more N, O or C neighbours. A bond is listed as broken or made only if their distance also changes by over 0.5 Å, and a metal's contacts with metals, Si or Ge aren't listed.", "this_charge's_mean_energy_over_the_stablest_at_mid-gap_eV": {"r²SCAN": 0.0, "HSE06": 0.0}, "mean_barrier_eV": {"r²SCAN": 1.51, "r²SCAN+rVV10": 1.49, "PBEsol": 1.4, "HSE06": 1.56, "DD-PBE0": 1.69}, "methods_spread_percent_of_r²SCAN's": 19, "methods_agree_on_the_cells'_order": true, "rates": {"about": "log₁₀ of the rate a second of such a move, from each method's mean barrier, with an assumed prefactor of 10¹³ a second, no field, and the film and the charge unchanged. An error of 0.2 eV is 1.5 powers of ten at 400 °C.", "100 °C": {"r²SCAN": -7.4, "r²SCAN+rVV10": -7.1, "PBEsol": -5.9, "HSE06": -8.1, "DD-PBE0": -9.8, "r²SCAN's_slowest_and_fastest_cells": [-7.7, -7.0]}, "400 °C": {"r²SCAN": 1.7, "r²SCAN+rVV10": 1.8, "PBEsol": 2.5, "HSE06": 1.3, "DD-PBE0": 0.3, "r²SCAN's_slowest_and_fastest_cells": [1.5, 1.9]}}, "by_cell": {"cell 1": {"search": "157 pulls and 10 bands met 38 sites and 17 converged saddles, in 8,301 force calls, of which the last 3,973 gained little or nothing.", "barrier_eV": {"r²SCAN": 1.48, "r²SCAN+rVV10": 1.47, "PBEsol": 1.38, "HSE06": 1.53, "DD-PBE0": 1.64, "RPA on r²SCAN's orbitals, at Γ only, with a screening cutoff of 400 eV": 1.49}, "r²SCAN": {"lowest_site": {"film's_bonds_changed": "none", "neighbours_Å": "O 1.89, O 1.89, O 2.17", "guest's_Bader_charge_e": 0.93, "cell's_moment_μB": 0, "film's_strain_energy_eV": 0.39, "atoms_within_3.6_Å_of_the_guest_xyz": "O 0.65 -1.46 1.01; O -0.26 1.44 -1.20; O -1.57 -1.26 -0.82; O 0.62 -1.65 -2.18; Si -0.96 -1.52 -2.32; P 0.51 -2.92 1.07; Si -2.14 -2.45 0.15; O 3.11 1.16 -0.01; P -0.73 2.55 -2.05; O 2.91 -1.26 -1.13; O -2.59 -1.82 1.55; O -1.29 -0.29 -3.30; O -0.84 -3.44 0.44"}, "highest_top": {"distance_from_the_lowest_site_Å": 4.7, "film's_bonds_changed_since_then": "none", "neighbours_Å": "O 1.95, O 2.08, O 2.22, O 2.23, O 2.25, O 2.45", "guest's_Bader_charge_e": 0.92, "cell's_moment_μB": 0, "film's_strain_energy_eV": 0.66, "atoms_within_3.6_Å_of_the_guest_xyz": "O -0.75 1.73 -0.51; O 1.94 -0.69 0.21; O -1.08 -0.39 -1.90; O -0.18 -2.20 0.35; O -1.85 -0.75 1.02; O 0.79 1.81 1.45; Si 1.35 -2.03 0.93; B -1.50 -2.05 0.67; Si -1.56 1.17 -1.80; Si 0.19 2.78 0.29; B -0.69 -1.35 -2.83; O 1.20 -1.68 2.48; O 0.49 -2.00 -2.53; O 1.11 0.86 -3.06; Si 3.37 -0.08 -0.37; P -3.04 -0.02 1.83; O 1.40 3.24 -0.67"}, "hops": [{"top_eV": 1.48, "neighbours_at_the_top_Å": "O 1.95, O 2.08, O 2.22, O 2.23, O 2.25, O 2.45", "next_site_eV": 0.95, "neighbours_there_Å": "O 1.83, O 1.96, O 2.05, O 2.21, O 2.23", "guest_moves_Å": 6.3, "film's_largest_move_Å": 0.2, "lesser_sites_passed": 1}, {"top_eV": 1.39, "neighbours_at_the_top_Å": "O 1.74, O 2.00, O 2.05, O 2.36", "next_site_eV": 0.74, "neighbours_there_Å": "O 1.89, O 1.92, O 2.07", "guest_moves_Å": 3.4, "film's_largest_move_Å": 1.3, "lesser_sites_passed": 1}, {"top_eV": 1.1, "neighbours_at_the_top_Å": "O 1.86, O 1.89, O 2.00, O 2.35", "next_site_eV": 0.67, "neighbours_there_Å": "O 1.78, O 1.98, O 2.16, O 2.16, O 2.28", "guest_moves_Å": 3.1, "film's_largest_move_Å": 0.7}], "film's_bonds_changed_at_the_end": "none", "lasting_change_in_the_film_eV": 0.0}}, "cell 2": {"search": "102 pulls and 2 bands met 29 sites and 9 converged saddles, in 4,743 force calls, of which the last 3,817 gained little or nothing.", "barrier_eV": {"r²SCAN": 1.53, "r²SCAN+rVV10": 1.51, "PBEsol": 1.41, "HSE06": 1.59, "DD-PBE0": 1.74}, "r²SCAN": {"lowest_site": {"film's_bonds_changed": "none", "neighbours_Å": "O 1.84, O 1.93, O 2.21", "guest's_Bader_charge_e": 0.92, "cell's_moment_μB": 0, "film's_strain_energy_eV": 0.5, "atoms_within_3.6_Å_of_the_guest_xyz": "O 0.19 -1.04 -1.51; O 0.50 1.85 -0.25; O -1.46 -1.08 1.26; P 1.35 2.14 -1.42; O -2.93 0.54 -0.13; Si -2.64 0.08 1.38; O 2.33 0.93 -1.62; P 0.91 -1.88 -2.48; O -1.83 1.36 -2.32; Si -1.85 -2.63 0.89; O 0.12 0.55 3.32; O -2.13 1.29 2.28; Si -2.91 1.73 -1.19"}, "highest_top": {"distance_from_the_lowest_site_Å": 10.4, "film's_bonds_changed_since_then": "none", "neighbours_Å": "O 1.95, O 2.09, O 2.09, O 2.12", "guest's_Bader_charge_e": 0.92, "cell's_moment_μB": 0, "film's_strain_energy_eV": 0.72, "atoms_within_3.6_Å_of_the_guest_xyz": "O 1.20 -1.05 1.12; O -0.67 -1.97 -0.07; O 1.57 0.96 -0.98; O -0.67 1.94 -0.51; Si 0.43 1.90 -1.68; P 0.19 -2.29 1.26; O -0.95 1.85 2.02; O -0.31 1.01 -2.79; B 2.81 1.27 -0.44; Si -1.23 2.80 0.75; Si 2.79 -0.70 1.52; O 3.21 0.58 0.65; O -0.58 -2.30 2.48; Si -1.98 -2.73 -0.83; O -0.13 -1.50 -3.26"}, "hops": [{"top_eV": 1.12, "neighbours_at_the_top_Å": "O 2.04, O 2.15, O 2.22, O 2.24", "next_site_eV": 0.54, "neighbours_there_Å": "O 1.80, O 2.10, O 2.10, O 2.19", "guest_moves_Å": 6.5, "film's_largest_move_Å": 0.5, "lesser_sites_passed": 1}, {"top_eV": 1.53, "neighbours_at_the_top_Å": "O 1.95, O 2.09, O 2.09, O 2.12", "next_site_eV": 1.22, "neighbours_there_Å": "O 1.94, O 2.01, O 2.03, O 2.32", "guest_moves_Å": 6.5, "film's_largest_move_Å": 0.8, "lesser_sites_passed": 1}], "film's_bonds_changed_at_the_end": "none", "lasting_change_in_the_film_eV": 0.0}}}, "run_times": ["further relaxations at one charge, in r²SCAN at the searches' cutoff, in our DFT code, 2 runs (114 atoms): 1,781 to 2,813 s each on 8 vCPUs (AMD EPYC).", "a stretch of the search for hops, in r²SCAN at the searches' cutoff, in our DFT code, 2 runs (114 atoms): 7,266 to 7,461 s each on 8 vCPUs (AMD EPYC).", "a stretch of the search for hops, in r²SCAN at the searches' cutoff, in our DFT code, 3 runs (114 atoms): 3,760 to 7,547 s each on 16 vCPUs (Intel Xeon).", "bands that could complete a lower chain, in r²SCAN at the searches' cutoff, in our DFT code (114 atoms): 36 s on one H100.", "single points in r²SCAN, with the search for lower states, in our DFT code, 4 runs (113 to 114 atoms): 171 to 790 s each on 8 vCPUs (AMD EPYC, AMD EPYC 9755, Intel Xeon).", "single points in r²SCAN, then r²SCAN+rVV10, then PBEsol, with the search for lower states, in our DFT code, 5 runs (114 atoms): 104 to 239 s each on 8 vCPUs (AMD EPYC 9755, Intel Xeon).", "single points in HSE06, then DD-PBE0, with the search for lower states, in our DFT code, 5 runs (114 atoms): 126 to 283 s each on 16 vCPUs (AMD EPYC, AMD EPYC 9755, Intel Xeon).", "relaxations of the film with the guest taken out, in r²SCAN at the searches' cutoff, in our DFT code, 2 runs (113 atoms): 309 to 399 s each on 4 vCPUs (Intel Xeon).", "single point with r²SCAN, then the RPA, in our DFT code, 3 runs (114 atoms): 47 to 52 s each on one H100."]}